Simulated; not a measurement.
{"material": "perovskite SrZrO₃ with 6 Hf for Zr in 8 formula units, with its cations in a quasi-random order, stress-free", "wanted": "its permittivity, soft modes and gap, as a capacitor's dielectric", "series": ["perovskite SrMO₃ with 6 Hf for M in 8 formula units, with its cations in a quasi-random order, stress-free: M changes", "perovskite SrZrO₃ with n times 1 Hf for Zr, with its cations in a quasi-random order, stress-free: the share changes", "perovskite SrZrO₃ with 6 M for Zr in 8 formula units, with its cations in a quasi-random order, stress-free: M changes", "perovskite AZrO₃ with 6 Hf for Zr in 8 formula units, with its cations in a quasi-random order, stress-free: A changes"], "method": "Plane-wave PAW DFT in VASP 6.6.1 (a patched build, r10), at 0 K and without spin, in a neutral periodic cell, Sr₈Zr₂Hf₆O₂₄. It has a cutoff of 600 eV, mostly the GW potentials, a correction for Pulay stress, and 8 k-points, moved a quarter of a step off Γ. Its cations' order is the one in that cell whose pair correlations are nearest to a random alloy's. The learned potential PET-MAD searched for distortions from 34 shaken starts, and PBEsol relaxed its lowest minimum. As the cell repeats, its remaining Zr atoms form endless rows of sites under 4 Å apart. Each functional relaxed the atoms and the lattice itself, and went on downhill wherever a vibration at Γ was unstable, alone or with a strain, whose stiffness was taken from the learned potential. So only distortions with this cell's period were tried. Force constants are by central differences: along all 117 directions in PBEsol, and along the soft and polar ones (16 in r²SCAN+rVV10 and 18 in the LDA) in the others, with PBEsol's between the rest. Optical permittivities and Born charges are by perturbation theory, which VASP doesn't have for meta-GGAs. So each permittivity that is labelled r²SCAN+rVV10 has that functional's structure and forces, but PBEsol's optical part and Born charges on that structure. For fields of 1 MV/cm, the atoms are relaxed at fixed strain under the field's forces on their zero-field Born charges, with the symmetry that the field leaves. Gaps are on a finer mesh through Γ. A hybrid's is for the r²SCAN+rVV10 structure, as PBEsol's gap there plus the hybrid's change from it on a coarse mesh. The dielectric-dependent hybrid is PBE0 with its share of exact exchange set to 1 over PBEsol's mean optical permittivity there.", "definitions": "Permittivities are relative and at fixed strain, for one domain with classical ions at 0 K, and have no part from moving walls, hopping defects or carriers. a, b and c are the conventional axes of the ideal perovskite structure, as this cell deforms them. Where it shears them, values along a, b and c are along the three perpendicular directions that lie nearest to them. A mean is a third of the trace. A numerical range is for every force constant being 0.1 eV/Å² stiffer or softer, and a permittivity is given as over a value where a direction that carries a dipole is too flat to resolve. The permittivity between two fields is the change in electric displacement over the change in field, each applied to the relaxed cell. An axis's soft mode is the lowest transverse vibration that gives at least a tenth of the ions' permittivity along it, or else the one that gives most. Where several give about a tenth, a slight change in the forces can change which that is. A negative frequency is an imaginary one. A polar distortion is one that allows a polarisation which the ions on their ideal sites wouldn't, and may be only a dopant's off-centring. Shifts are from the nearest ideal sites, less the anions' mean shift. Their polarisation has no part from the electrons, and includes that of the atoms that move around a dopant or vacancy, which isn't ferroelectricity. Space groups hold within 0.012 Å, and coordinations are Hoppe's effective ones. A cell's framework is the bonds of the cations on Zr's sites, up to 1.3 times each one's mean length. The cell counts as its phase while it keeps most of the ideal framework's bonds, gains few others, and keeps roughly its shape, so it may be tilted, distorted, or rebuilt around a dopant.", "known_errors": ["Against measurements, where the first method is judged by marks that were set beforehand. In these checks alone, a cell with any polar distortion counts as having a 1/ε of 0, since none of the measured crystals is ferroelectric.", "1/ε of zirconates, hafnates, scandates and like perovskites at room temperature, in r²SCAN+rVV10, PBEsol and the LDA: 22 values are off by a mean 10%, 13% and 11%, or with signs −2.5%, −8% and −2.3% (mark 20%). That passes.", "1/ε between undoped oxides or their axes, in r²SCAN+rVV10, PBEsol and the LDA: 20 changes are off by 23%, 24% and 26% of their mean size (mark 50%); the sign is right in 20, 20 and 20 of 20 (mark 80%). That passes. Scored again afterwards, with each polar cell's own permittivity: 20 changes are off by 24%, 26% and 26% of their mean size; the sign is right in 20, 19 and 20 of 20.", "1/ε with doping or alloying, in rutile, perovskites and MgO, where Al in rutile has only a sign, in r²SCAN+rVV10, PBEsol and the LDA: 7 changes are off by 132%, 122% and 136% of their mean size (mark 50%); the sign is right in 8, 5 and 7 of 10 (mark 80%). That misses. Scored again afterwards, with each polar cell's own permittivity: 7 changes are off by 62%, 72% and 63% of their mean size; the sign is right in 8, 6 and 7 of 10.", "The permittivity in a field has no check against measurements for such oxides.", "Undoped oxides' soft modes at room temperature, in r²SCAN+rVV10, PBEsol and the LDA: 11 values are off by a mean 17%, 27% and 15%, or with signs −14%, −27% and −9% (mark 15%). That misses.", "Undoped oxides' lattice constants at room temperature, in r²SCAN+rVV10, PBEsol and the LDA: 12 values are off by a mean 0.2%, 0.3% and 1.2%, or with signs −0.2%, −0.3% and −1.2% (mark 0.5%). That passes.", "Undoped oxides' optical permittivity, which for the first method is PBEsol's on its structure, in r²SCAN+rVV10, PBEsol and the LDA: 7 values are off by a mean 15%, 16% and 15%, or with signs 15%, 16% and 15% (mark 10%). That misses.", "Undoped oxides' gaps, mostly optical ones, in HSE06, the dielectric-dependent hybrid, r²SCAN+rVV10, PBEsol and the LDA: 18 values are off by a mean 8%, 6%, 29%, 42% and 40%, or with signs −2.6%, 3.0%, −29%, −42% and −40% (mark 10%); 11 changes are off by 38%, 20%, 38%, 48% and 43% of their mean size (mark 50%); the sign is right in 10, 11, 10, 9 and 10 of 11 (mark 80%). That passes.", "A ferroelectric cell's permittivity is that of one frozen domain. So a dopant or strain that makes it more polar can lower it here, and yet raise it at room temperature, by bringing the Curie point nearer. No such permittivity has a check against measurements.", "A finer k-mesh moved a soft mode's force constant by up to 0.1 eV/Å² in rutile, anatase and SrTiO₃, which is about 3% of a permittivity of 100, and 30% of one of 1,000. Equivalent axes can differ by as much. Four cases were repeated whole on finer meshes, which moved their gaps by under 1%.", "In the first 63 repeats in Quantum ESPRESSO, with other potentials, PBEsol's 1/ε differed by a median 3%. Soft crystals differed more: KTaO₃'s permittivity was about 330 here and 2,500 there, and BaO's 109 and 75.", "A doped cell is one arrangement, and not an average over them. So the arrangement, and the cell's shape, can decide the sign of a change, and of a trend with the share.", "The learned potential slightly favours polar forms. Of the first 135 cells that were searched again from another seed, two ended lower, by 1 and 4 meV per formula unit. "], "static_permittivity_along_a_b_c": {"r²SCAN+rVV10": [28.4, 28.7, 29.9], "PBEsol": [30.6, 30.9, 33.3], "LDA": [28.1, 28.3, 30.6]}, "mean_static_permittivity": {"r²SCAN+rVV10": 29.0, "PBEsol": 31.6, "LDA": 29.0}, "principal_static_permittivities": {"r²SCAN+rVV10": [26.7, 29.9, 30.5], "PBEsol": [29.0, 32.5, 33.3], "LDA": [26.8, 29.6, 30.6]}, "optical_permittivity_along_a_b_c": {"PBEsol on the r²SCAN+rVV10 structure": [4.5, 4.5, 4.48], "PBEsol": [4.51, 4.51, 4.48], "LDA": [4.53, 4.52, 4.49]}, "along c (the most polarisable axis in PBEsol)": {"static_permittivity's_numerical_range": {"r²SCAN+rVV10": [29.2, 30.7], "PBEsol": [32.3, 34.3], "LDA": [29.8, 31.6]}, "permittivity_between_fields_of_±1_MV_per_cm": {"r²SCAN+rVV10": 29.8, "PBEsol": 33.5, "LDA": 30.7}, "polarisation_gained_in_each_field_uC_per_cm2": {"r²SCAN+rVV10": [2.55, 2.55], "PBEsol": [2.87, 2.87], "LDA": [2.63, 2.63]}, "energy_stored_in_each_field_J_per_cm3": {"r²SCAN+rVV10": [1.27, 1.27], "PBEsol": [1.44, 1.44], "LDA": [1.32, 1.32]}}, "soft_mode_along_a_b_c_per_cm": {"r²SCAN+rVV10": [137, 137, 138], "PBEsol": [134, 134, 130], "LDA": [194, 194, 136]}, "its_share_of_the_ions'_permittivity": {"r²SCAN+rVV10": [0.11, 0.12, 0.18], "PBEsol": [0.11, 0.11, 0.17], "LDA": [0.15, 0.22, 0.19]}, "the_cell's_lowest_and_highest_optical_vibration_per_cm": {"PBEsol": [67, 802]}, "gap_eV": {"r²SCAN+rVV10": 4.59, "PBEsol": 4.03, "LDA": 4.02, "HSE06": 5.67, "dielectric-dependent hybrid": 6.16}, "dielectric-dependent_hybrid's_share_of_exact_exchange": 0.222, "space_group": {"r²SCAN+rVV10": "P2_1/m", "PBEsol": "P2_1/m", "LDA": "P2_1/m"}, "a_b_c_A": {"r²SCAN+rVV10": [4.084, 4.084, 4.076], "PBEsol": [4.079, 4.079, 4.069], "LDA": [4.045, 4.045, 4.034]}, "angles_deg": {"r²SCAN+rVV10": [90.0, 90.0, 90.3], "PBEsol": [90.0, 90.0, 90.5], "LDA": [90.0, 90.0, 90.5]}, "volume_per_formula_unit_A3": {"r²SCAN+rVV10": 67.99, "PBEsol": 67.71, "LDA": 66.0}, "mean_polar_shift_of_Zr_along_a_b_c_A": {"r²SCAN+rVV10": [0.0, 0.0, 0.0], "PBEsol": [0.0, 0.0, 0.0], "LDA": [0.0, 0.0, 0.0]}, "mean_angle_at_the_anions_that_join_octahedra_deg": {"r²SCAN+rVV10": 157.0, "PBEsol": 156.1, "LDA": 155.2}, "what_explains_them_in_r²SCAN+rVV10": {"by_element": {"Sr": {"mean_bond_A": 2.683, "shortest_bond_A": 2.502, "coordination": 8.1, "largest_shift_A": 0.17, "mean_PBEsol_born_charge_along_a_b_c_e": [2.53, 2.52, 2.47]}, "Hf": {"mean_bond_A": 2.079, "shortest_bond_A": 2.076, "coordination": 6.0, "largest_shift_A": 0.0, "mean_PBEsol_born_charge_along_a_b_c_e": [5.78, 5.75, 5.72]}, "Zr": {"mean_bond_A": 2.092, "shortest_bond_A": 2.088, "coordination": 6.0, "largest_shift_A": 0.0, "mean_PBEsol_born_charge_along_a_b_c_e": [5.73, 5.84, 5.96]}, "O": {"largest_shift_A": 0.45, "mean_PBEsol_born_charge_along_a_b_c_e": [-2.76, -2.76, -2.75]}}, "framework's_bonds": {"ideal": 48, "lost": 0, "new": 0}, "valence_edge": {"over_the_mean_potential_at_the_oxygen_cores_eV": 121.5, "elements'_shares": {"O": 0.94}}, "conduction_edge": {"over_the_mean_potential_at_the_oxygen_cores_eV": 126.09, "elements'_shares": {"Hf": 0.44, "Zr": 0.4, "Sr": 0.09, "O": 0.07}}}, "changes": {"from": "perovskite SrZrO₃, stress-free", "1000 over the mean static permittivity": {"r²SCAN+rVV10": 5.4, "PBEsol": 4.9, "LDA": 4.0, "methods_agree_on_the_sign": "yes"}, "the permittivity between fields of ±1 MV/cm along the most polarisable axis": {"r²SCAN+rVV10": -6.1, "PBEsol": -5.9, "LDA": -4.4, "methods_agree_on_the_sign": "yes"}, "the gap, in eV": {"r²SCAN+rVV10": 0.29, "PBEsol": 0.27, "LDA": 0.22, "HSE06": 0.32, "dielectric-dependent hybrid": 0.39, "methods_agree_on_the_sign": "yes"}}, "a_further_search": "A search three times as long as the first, from another seed, ended no more than 0.5 meV per formula unit lower in PBEsol.", "r²SCAN+rVV10_structure": {"cell_A": [[8.168, -0.021, 0.0], [-0.021, 8.168, 0.0], [0.0, 0.0, 8.153]], "fractional_positions": {"Sr": "0.0174 0.9909 0.0000; 0.9838 0.0125 0.5000; 0.0118 0.4832 0.0000; 0.9902 0.5164 0.5000; 0.5098 0.9836 0.0000; 0.4882 0.0168 0.5000; 0.5162 0.4875 0.0000; 0.4826 0.5091 0.5000", "Hf": "0.2500 0.2500 0.2500; 0.2500 0.2500 0.7500; 0.2500 0.7500 0.2500; 0.2500 0.7500 0.7500; 0.7500 0.2500 0.2500; 0.7500 0.2500 0.7500", "Zr": "0.7500 0.7500 0.2500; 0.7500 0.7500 0.7500", "O": "0.2762 0.2909 0.0000; 0.0000 0.2161 0.2149; 0.2836 0.0002 0.2147; 0.2238 0.2091 0.5000; 0.0000 0.2161 0.7851; 0.2836 0.0002 0.7853; 0.2050 0.7246 0.0000; 0.0012 0.7836 0.2895; 0.2164 0.4998 0.2853; 0.2950 0.7754 0.5000; 0.0012 0.7836 0.7105; 0.2164 0.4998 0.7147; 0.7086 0.2200 0.0000; 0.5000 0.2839 0.2851; 0.7162 0.0011 0.2899; 0.7914 0.2800 0.5000; 0.5000 0.2839 0.7149; 0.7162 0.0011 0.7101; 0.7791 0.7972 0.0000; 0.4988 0.7164 0.2105; 0.7838 0.4989 0.2101; 0.7209 0.7028 0.5000; 0.4988 0.7164 0.7895; 0.7838 0.4989 0.7899"}}, "run_times": ["a search with the learned potential PET-MAD, 4 runs (20 to 40 atoms): 61 to 220 s each on 16 vCPUs (AMD EPYC, Intel Xeon).", "PBEsol relaxation in VASP, 3 runs (40 atoms): 175 to 512 s each on 32 vCPUs (AMD EPYC).", "PBEsol forces on displaced atoms in VASP, 5 runs (40 atoms): 1,005 to 2,040 s each on 32 vCPUs (AMD EPYC, Intel Xeon).", "r²SCAN+rVV10 relaxation in VASP, 2 runs (40 atoms): 993 to 1,331 s each on 32 vCPUs (AMD EPYC).", "PBEsol permittivity and Born charges by perturbation theory in VASP, 2 runs (40 atoms): 1,419 to 1,780 s each on 32 vCPUs (AMD EPYC).", "r²SCAN+rVV10 forces on displaced atoms in VASP, 3 runs (40 atoms): 896 to 1,262 s each on 32 vCPUs (AMD EPYC).", "r²SCAN+rVV10 relaxation under constant forces in VASP (40 atoms): 1,164 s on 32 vCPUs (AMD EPYC).", "r²SCAN+rVV10 levels on a fine mesh in VASP (40 atoms): 568 s on 32 vCPUs (Intel Xeon).", "PBEsol relaxation under constant forces in VASP (40 atoms): 365 s on 32 vCPUs (AMD EPYC).", "PBEsol levels on a fine mesh in VASP, 2 runs (40 atoms): 575 to 698 s each on 32 vCPUs (AMD EPYC).", "LDA relaxation in VASP (40 atoms): 609 s on 32 vCPUs (AMD EPYC).", "LDA forces on displaced atoms in VASP, 2 runs (40 atoms): 279 to 1,626 s each on 32 vCPUs (AMD EPYC).", "LDA permittivity and Born charges by perturbation theory in VASP (40 atoms): 1,197 s on 32 vCPUs (AMD EPYC).", "LDA relaxation under constant forces in VASP (40 atoms): 369 s on 32 vCPUs (AMD EPYC).", "LDA levels on a fine mesh in VASP (40 atoms): 543 s on 32 vCPUs (AMD EPYC).", "HSE06 single point in VASP, 3 runs (20 to 40 atoms): 479 to 1,207 s each on 32 vCPUs (AMD EPYC, Intel Xeon).", "dielectric-dependent hybrid single point in VASP (40 atoms): 1,288 s on 32 vCPUs (Intel Xeon).", "PBEsol relaxation in VASP, 4 runs (20 atoms): 110 to 218 s each on 16 vCPUs (AMD EPYC, Intel Xeon).", "PBEsol forces on displaced atoms in VASP, 4 runs (20 atoms): 451 to 791 s each on 16 vCPUs (AMD EPYC, Intel Xeon).", "r²SCAN+rVV10 relaxation in VASP, 2 runs (20 atoms): 877 to 967 s each on 16 vCPUs (AMD EPYC).", "PBEsol permittivity and Born charges by perturbation theory in VASP, 2 runs (20 atoms): 544 to 721 s each on 16 vCPUs (AMD EPYC).", "r²SCAN+rVV10 forces on displaced atoms in VASP, 4 runs (20 atoms): 690 to 811 s each on 16 vCPUs (AMD EPYC, Intel Xeon).", "LDA relaxation in VASP, 2 runs (20 atoms): 265 to 301 s each on 16 vCPUs (AMD EPYC).", "LDA forces on displaced atoms in VASP, 5 runs (20 atoms): 120 to 689 s each on 16 vCPUs (AMD EPYC).", "PBEsol levels on a fine mesh in VASP, 2 runs (20 atoms): 223 to 229 s each on 16 vCPUs (AMD EPYC)."]}